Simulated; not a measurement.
{"formula": "MgAl2S4", "space_group": "Pnma", "property": "electronic permittivity and Born charges", "method": {"name": "HSE06 perturbation theory, with the ions held, on the structure from r²SCAN", "program": "our DFT code", "known_error": "In our tests of HSE06 on 19 crystals without moments, the electronic permittivity was typically 2% from the measured one, and at worst 35% too low."}, "notes": ["The indices and the reflectance, at normal incidence, hold well below the gap and above the vibrations, and the polarisability is by Clausius and Mossotti's relation. A single permittivity is a mean over directions, and the single index and the reflectance follow from the mean electronic permittivity. The principal indices are listed lowest first, and the birefringence is their spread.", "Tensors have x along a and y in the plane of a and b, and a Born tensor is that of the atom at its site's listed position, with a row for each direction of the field. An element's sites are numbered in the structure's order.", "The structure's stability wasn't tested in HSE06.", "The remaining notes are on the crystal's structure and ground state.", "The gap in r²SCAN is typically 20 to 30% too narrow, by our tests."], "caution": "Some of these results are doubtful; see the notes after them.", "values": {"electronic_permittivity": 4.9, "refractive_index": 2.21, "principal_refractive_indices": [2.156, 2.219, 2.268], "birefringence": 0.112, "reflectance_below_the_gap": 0.143, "electronic_polarisability_Å3_per_formula_unit": 18.1, "electronic_permittivity_tensor": [[4.65, 0, 0], [0, 4.92, 0], [0, 0, 5.14]], "born_charges_e": [{"site": "Mg", "mean": 2.44, "tensor": [[2.83, 0, 0.23], [0, 2.26, 0], [0.03, 0, 2.23]]}, {"site": "Al1", "mean": 3.08, "tensor": [[2.62, -0.37, 0.35], [-0.36, 3.55, -0.25], [0.16, 0.02, 3.06]]}, {"site": "Al2", "mean": 2.43, "tensor": [[1.8, 0, 0.06], [0, 2.28, 0], [-0.08, 0, 3.2]]}, {"site": "S1", "mean": -1.95, "tensor": [[-1.98, 0, 0.16], [0, -1.94, 0], [0.25, 0, -1.94]]}, {"site": "S2", "mean": -2.04, "tensor": [[-1.49, 0, -0.15], [0, -1.9, 0], [-0.17, 0, -2.72]]}, {"site": "S3", "mean": -1.98, "tensor": [[-1.89, 0.21, -0.18], [0.25, -2.13, 0.04], [-0.23, 0.15, -1.92]]}]}, "structure": {"cell": {"a": 12.549, "b": 7.232, "c": 5.926}, "sites": [["Mg", "4c", 0.2344, 0.25, 0.4975], ["Al", "4a", 0, 0, 0], ["Al", "4c", 0.4147, 0.25, 0.9099], ["S", "4c", 0.0738, 0.25, 0.7711], ["S", "4c", 0.4159, 0.25, 0.2866], ["S", "8d", 0.1581, 0.5047, 0.2393]], "relaxed_in": "r²SCAN", "starting_structure": "a measured one from the Crystallography Open Database"}, "ground_state": {"method": "r²SCAN", "program": "our DFT code", "energy_above_hull_meV_per_atom": 0, "magnetic_order": "none"}, "notes_on_the_results": {"notes": ["The field's k-mesh was a little too coarse. So HSE06's response is corrected by two thirds of the change that r²SCAN shows from that mesh to a converged one, since HSE06's electronic permittivity changed by about that share in our tests. Uncorrected, the mean electronic permittivity is 4.79.", "The remaining notes are on the crystal's structure and ground state.", "Only estimates put some other structures of this formula higher, so one may still be lower. They rest on stored DFT results in ABINIT's r²SCAN, shifted by a fit to the scale of our DFT code's r²SCAN. Only the shift depends on structures that a learned potential relaxed."]}, "run_times": {"this_property": ["Our DFT code, HSE06 single point (28 atoms, 6 k-points): 32 s on 16 vCPUs (AMD EPYC).", "Our DFT code, HSE06 DFPT permittivity and Born charges with their ground state (28 atoms, 6 k-points): 12 min on 16 vCPUs (AMD EPYC).", "Our DFT code, r²SCAN DFPT permittivity and Born charges with their ground state, 2 runs (28 atoms): 43 s (6 k-points) and 3.7 min (16 k-points, 256-point k-mesh for the field's response in a reduced basis) on 16 vCPUs (AMD EPYC).", "Together these used 4.4 vCPU-hours."]}}